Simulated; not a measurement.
{"formula": "Fe2PSe3", "space_group": "Pm", "property": "plasma frequency and Fermi velocity", "method": {"name": "r²SCAN", "program": "The DFT code and BoltzTraP2 26.3.1", "known_error": "In our tests on 28 metals, its plasma frequencies missed the measured ones by 13% in the median and were mostly too high, most of all in the magnets Fe and FeSn, at 1.7 and 2.6 times the measured."}, "notes": ["BoltzTraP2 interpolated the bands from 2142 irreducible k-points. The sums over the Fermi surface are at 300 K, without spin–orbit coupling. The plasma frequency is Drude's, unscreened. All electrons are taken to have one mean free path λ, which isn't calculated. Correlations that make electrons heavier are left out.", "These are the figures of the magnetic order that is given, and can change much with that order.", "The remaining notes are on the crystal's structure and ground state.", "Without a U, r²SCAN can turn an insulating sulfide or selenide with moments into a metal, as r²SCAN did GaV₄S₈ in our tests, though most such metals had no gap in HSE06 either.", "r²SCAN can give a metal moments that are too large, or that the real one lacks, and can choose the wrong order."], "caution": "Some of these results are doubtful; see the notes after them.", "structure": {"cell": {"a": 4.784, "b": 3.458, "c": 5.733, "beta": 90.04}, "sites": [["Fe", "1a", 0, 0, 0], ["Fe", "1b", 0.4824, 0.5, 0.486], ["P", "1a", 0.1946, 0, 0.3544], ["Se", "1a", 0.8071, 0, 0.615], ["Se", "1b", 0.2875, 0.5, 0.8626], ["Se", "1b", 0.7074, 0.5, 0.1233]], "relaxed_in": "r²SCAN", "starting_structure": "a calculated one from the Open Quantum Materials Database"}, "values": {"plasma_frequency_eV": 1.12, "rms_fermi_velocity_1e5_m_per_s": 3.12, "resistivity_times_mean_free_path_1e-16_ohm_m2": 132, "lowest_plasma_frequency_eV": 0.7, "highest_plasma_frequency_eV": 1.61, "resistivity_times_mean_free_path_along_best_axis_1e-16_ohm_m2": 73.1, "resistivity_times_mean_free_path_along_worst_axis_1e-16_ohm_m2": 263}, "ground_state": {"method": "r²SCAN", "program": "dft", "energy_above_hull_meV_per_atom": 76, "magnetic_order": "antiferromagnetic"}, "notes_on_the_results": {"notes": ["The plasma frequency is 1.61 eV along b, 0.82 at 8° from [101] and 0.70 at 18° from [10−1], with a root mean square of 1.12. On their own k-mesh, these sums have 0.077 states per eV and atom at the Fermi level.", "The resistivity times λ is 73.1 × 10⁻¹⁶ Ω m² along b, 191 at 9° from [101] and 263 at 20° from [10−1], with a harmonic mean of 132.", "In this method it has few carriers, whose number rests on a slight overlap of the bands, so these figures are only rough."]}, "run_times": {"this_property": ["r²SCAN single point with band energies, 10 runs (12 atoms, 462 k-points, spin-polarised): from 66 s (bands at 320 k-points) to 2.5 min (bands at 390 k-points) on 16 vCPUs, summing to 16 min.", "BoltzTraP2, band interpolation and Boltzmann transport, 4 runs (12 atoms, 8 bands): from 3 s (110 irreducible k-points) to 22 s (2,142 irreducible k-points) on 4 vCPUs (AMD EPYC), summing to 32 s.", "Together these used 4.3 vCPU-hours."]}}